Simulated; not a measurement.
{"formula": "Ca2Ni4SnSb3", "space_group": "P-4m2", "property": "orbital make-up of the electronic states", "method": {"name": "r²SCAN, with Löwdin's projections of the states", "program": "our DFT code", "known_error": "In our tests on 61 crystals, our DFT code and VASP agreed within 0.05 eV on a centre and 1 point on a share nine times in ten, but another choice of orbitals often changes a share by 10 to 60% of itself, and typically moves a centre by 0.1 eV, or by 0.3 for an early metal's d and 0.7 for a metal's p."}, "notes": ["Our DFT code projects the states on free atoms' orbitals, made orthogonal by Löwdin's method, and our own script averages over energy, so counts and shares are approximate.", "A shell's centre is the mean energy of the middle 80% of its filled states, over all its element's atoms, and its marks are the means around their 10% and 90% points. Its count includes its share of the bonds, so a formally empty shell has one too.", "Energies are from the Fermi level, and states are counted down to −12 eV, or −17 for Sn 5s, Sn 5p, Sb 5s and Sb 5p. A shell may have gaps between its marks, so its centre is a mean and needn't be a level. Weight in a distant band can pull a mark far out, and the centre too.", "Densities of states are of both spins, and are converged to about 5%, except beside narrow peaks and in dips. Those at the Fermi level are averaged over about 0.1 eV, so beside a steep edge they take in its tail.", "The rest of the states lies in shells that aren't named, such as most elements' outer s, or in no orbital, as between the atoms. Most metals' empty p shells aren't projected on, so their neighbours' counts and shares take in part of that weight.", "The empty d shell of Ca is projected on for the shares, and not for the counts.", "The d shell of Ca is wide enough to take in part of the neighbours' states, so its weight at the Fermi level can be too high.", "These states are calculated without spin–orbit coupling, which would split Sb 5p and Sn 5p."], "structure": {"cell": {"a": 4.367, "c": 10.255}, "sites": [["Ca", "2g", 0, 0.5, 0.2383], ["Ni", "1a", 0, 0, 0], ["Ni", "1b", 0.5, 0.5, 0], ["Ni", "2g", 0, 0.5, 0.6297], ["Sn", "1c", 0.5, 0.5, 0.5], ["Sb", "1d", 0, 0, 0.5], ["Sb", "2g", 0, 0.5, 0.8727]], "relaxed_in": "r²SCAN", "starting_structure": "a calculated one from the Alexandria database"}, "values": {"filled_shells": {"Ni 3d": {"electrons_per_atom": 9.0, "centre_eV": -1.87, "lower_mark_eV": -3.3, "upper_mark_eV": -0.8}, "Sn 5s": {"electrons_per_atom": 1.5, "centre_eV": -7.73, "lower_mark_eV": -10.9, "upper_mark_eV": -2.8}, "Sn 5p": {"electrons_per_atom": 3.1, "centre_eV": -3.48, "lower_mark_eV": null, "upper_mark_eV": -0.7}, "Sb 5s": {"electrons_per_atom": 1.7, "centre_eV": -10.1, "lower_mark_eV": -11.4, "upper_mark_eV": -5.6}, "Sb 5p": {"electrons_per_atom": 4.0, "centre_eV": -3.68, "lower_mark_eV": -5.8, "upper_mark_eV": -1.0}}, "states_at_the_fermi_level_per_eV_per_atom": 0.5, "mean_states_per_eV_per_atom_in_ranges_from_the_fermi_level": {"−1.5 to 0 eV": 0.92, "−0.3 to 0 eV": 0.61, "0 to 0.3 eV": 0.48, "0 to 1.5 eV": 0.35}, "shares_at_the_fermi_level_percent": {"Ni 3d": 47, "Sb 5p": 23, "Ca 3d": 12, "Sn 5p": 6, "Sb 5s": 3, "Sn 5s": 2, "the rest": 8}, "states_at_the_fermi_level_per_eV_per_atom_of_its_element": {"Ca 3d": 0.29, "Ni 3d": 0.6, "Sn 5s": 0.1, "Sn 5p": 0.28, "Sb 5s": 0.046, "Sb 5p": 0.38}}, "ground_state": {"method": "r²SCAN", "program": "our DFT code", "energy_above_hull_meV_per_atom": 25, "magnetic_order": "none"}, "notes_on_the_results": {"notes": ["Part of Sn 5p lies far down, among the s bands, which pull its lower mark down to −8.2 eV, so that isn't given as a value.", "Within 1.5 eV of the Fermi level the density of states, per eV and atom and averaged over about 0.1 eV, is highest (2.34) at the lower end of that range. Within 1.5 eV of the Fermi level it is lowest (0.20) at +1.20 eV."]}, "run_times": {"this_property": ["Our DFT code, r²SCAN single point with density of states, 2 runs (10 atoms, 256 k-points, 1,575-point k-mesh for the density of states): 36 s each on 16 vCPUs (AMD EPYC).", "Of these, the runs added for the analysis of the shells (methods run: r²SCAN) used 9.6 vCPU-minutes.", "Of these, the runs added for the analysis of the Fermi level (methods run: r²SCAN) used 9.6 vCPU-minutes.", "A calculation may also rest on runs that weren't added for it."]}}